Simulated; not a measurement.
{"formula": "Cs2MnO4", "space_group": "Pnma", "property": "electric field gradients and quadrupole couplings", "method": {"name": "r²SCAN+U (U = 1.7 eV on Mn)", "program": "dft", "known_error": "In our tests on 74 crystals, none a known magnet or with a U, 83 quadrupole couplings lay typically 10% from the measured ones, but small ones can be far off, and in four salts with nearly degenerate d orbitals Fe's Mössbauer splittings were mostly 1.6 to 3 times too large."}, "notes": ["The gradients are for atoms at rest. Vzz is the tensor's principal value of largest size. A coupling is the size of eQVzz/h, for the isotope's tabulated quadrupole moment Q (Stone, IAEA, INDC(NDS)-0833, 2021). A site's number counts its element's sites in the structure's order.", "The gradients are those of the magnetic state, whose order, uneven filling of the orbitals or slight distortion can give a site a gradient or an asymmetry that the structure's symmetry forbids. Where it makes a site's atoms differ, the largest is given. An NQR line leaves out the hyperfine field of that order, which would split it.", "The remaining notes are on the crystal's structure and ground state.", "In our tests on oxides, the gap in r²SCAN with a U missed measured ones by 0.5 eV on average, and was about as often too wide as too narrow.", "r²SCAN+U can choose the wrong magnetic order, or give one to a crystal that really has none."], "caution": "Some of these results are doubtful; see the notes after them.", "values": {"sites": {"Cs1": {"Vzz_1e21_V_per_m2": -4.53, "asymmetry": 0.31, "isotope": "133Cs", "quadrupole_coupling_size_MHz": 0.376, "highest_NQR_line_MHz": 0.08}, "Cs2": {"Vzz_1e21_V_per_m2": 2.94, "asymmetry": 0.97, "isotope": "133Cs", "quadrupole_coupling_size_MHz": 0.244, "highest_NQR_line_MHz": 0.047}, "Mn": {"Vzz_1e21_V_per_m2": 9.83, "asymmetry": 0.01, "Vzz_axis": "at 54° to its shortest bond (to O)", "isotope": "55Mn", "quadrupole_coupling_size_MHz": 78.4, "highest_NQR_line_MHz": 23.5}, "O1": {"Vzz_1e21_V_per_m2": -6.8, "asymmetry": 0.89, "isotope": "17O", "quadrupole_coupling_size_MHz": 4.21, "highest_NQR_line_MHz": 1.13}, "O2": {"Vzz_1e21_V_per_m2": -6.72, "asymmetry": 0.74, "isotope": "17O", "quadrupole_coupling_size_MHz": 4.16, "highest_NQR_line_MHz": 1.15}, "O3": {"Vzz_1e21_V_per_m2": -6.53, "asymmetry": 0.9, "isotope": "17O", "quadrupole_coupling_size_MHz": 4.04, "highest_NQR_line_MHz": 1.09}}}, "structure": {"cell": {"a": 8.427, "b": 6.303, "c": 11.138}, "sites": [["Cs", "4c", 0.0145, 0.25, 0.1938], ["Cs", "4c", 0.3325, 0.25, 0.9099], ["Mn", "4c", 0.2642, 0.25, 0.5807], ["O", "4c", 0.2079, 0.25, 0.4392], ["O", "4c", 0.4583, 0.25, 0.5855], ["O", "8d", 0.1929, 0.0386, 0.6478]], "relaxed_in": "r²SCAN+U (U = 1.7 eV on Mn)", "starting_structure": "a measured one from the Crystallography Open Database"}, "ground_state": {"method": "r²SCAN+U", "program": "dft", "energy_above_hull_meV_per_atom": 0, "magnetic_order": "ferromagnetic", "kind_of_order_is_decided_in_this_method": false}, "notes_on_the_results": {"notes": ["By Löwdin's projections, Mn's d orbitals hold 5.15 electrons, and dxy + dx²−y² − (dxz + dyz)/2 − dz² is +0.32, with z along the axis of Vzz. These counts move charge from anions to cations, so they compare only between sites with like neighbours, and to about 0.03 electron. A positive imbalance makes Vzz more positive, but uneven p orbitals, which aren't counted, often outweigh it.", "Where the asymmetry is near 1, Vzz's sign and axis say little.", "The remaining notes are on the crystal's structure and ground state.", "The magnetic order is undecided, since the lowest states are too close to rank with confidence.", "The gap depends on the order: in r²SCAN+U and on the same k-points, another state, with opposed spins and no net moment, has a gap that is 0.20 eV wider.", "The electrons with a U may settle in several states, and this is the lowest that a search found in this cell."]}, "run_times": {"this_property": ["r²SCAN+U single point with electric field gradients (28 atoms, 96 k-points, spin-polarised): 80 s on 16 vCPUs (AMD EPYC).", "r²SCAN+U single point (28 atoms, 96 k-points, spin-polarised): 1.8 min on 16 vCPUs (AMD EPYC).", "Together these used 50 vCPU-minutes."]}}